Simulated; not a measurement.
{"formula": "ZnCr2O6", "space_group": "C2/m", "property": "phonon spectrum", "method": {"name": "harmonic phonons by finite displacements in r²SCAN+U", "program": "The DFT code for the forces and phonopy 4.13 for the interpolation, with our own scripts for the force constants and sums", "known_error": "In our tests of r²SCAN on magnetic insulators, mostly with a U, the highest optical frequency at Γ, without any longitudinal shift, was typically 1% from the measured one and at worst 35% (17 crystals), and the entropy, which lacks the spins' part, up to 22% too low (4)."}, "notes": ["The force constants are from frozen waves at 6 distinct wavevectors, on a superlattice that is at least 7 Å across.", "The LO–TO splitting is from Born charges and ε∞ found by perturbation theory with PBEsol+U, on the crystal as relaxed in PBEsol+U, with a U of 2.8 eV on Cr, so the longitudinal modes and the highest frequency are less sure than the rest.", "The optical frequencies at Γ are without the shift of the longitudinal modes.", "The sums over the modes are given whether or not the crystal survives to each temperature, and leave out anharmonicity, thermal expansion and the spins' part.", "An instability between the calculated wavevectors could be missed, as could a weak one to a uniform strain.", "The Debye temperature is that of a Debye spectrum with the same mean frequency, and can lie far from the usual one, which rests on the sound waves.", "The dispersion's lines are in the reciprocal axes of the conventional cell, and run from Γ up to the wave that doubles the primitive cell. A point with * is interpolated, which is least sure for the lowest branches, and can make a real mode imaginary. At ζ = 0 the longitudinal modes have their shift for that direction. On a superlattice under 10 Å across, a low mode with * can be off by half or more, as one was in our test of HfVGe. Here the interpolation may well make the lowest modes too soft.", "Wavevectors q are in the reciprocal axes of the conventional cell.", "The remaining notes are on the crystal's structure and ground state.", "r²SCAN+U can choose the wrong magnetic order, or give one to a crystal that really has none."], "caution": "Some of these results are doubtful; see the notes after them.", "structure": {"cell": {"a": 9.72, "b": 3.531, "c": 6.616, "beta": 101.97}, "sites": [["Zn", "2a", 0, 0, 0], ["Cr", "4i", 0.2409, 0, 0.679], ["O", "4i", 0.093, 0, 0.7484], ["O", "4i", 0.227, 0, 0.3866], ["O", "4i", 0.3802, 0, 0.8833]], "relaxed_in": "r²SCAN+U (U = 1 eV on Cr)", "starting_structure": "a calculated one from the Alexandria database"}, "values": {"has_imaginary_modes": false, "highest_frequency_cm-1": 1037, "optical_frequencies_at_gamma_cm-1": [104, 133, 135, 183, 190, 197, 230, 253, 273, 278, 317, 330, 344, 354, 410, 443, 574, 597, 638, 761, 765, 830, 972, 983], "highest_longitudinal_frequency_at_gamma_cm-1": 1031, "frequencies_at_zone_boundary_cm-1": {"q = (1, 0, 0)": [48, 87, 102, 108, 119, 152, 169, 203, 203, 228, 245, 265, 288, 318, 328, 331, 377, 422, 431, 574, 596, 636, 766, 788, 839, 1000, 1029], "q = (0, 0, 1/2)": [57, 64, 85, 92, 131, 138, 159, 181, 182, 239, 246, 292, 305, 334, 339, 347, 352, 405, 419, 573, 597, 663, 766, 821, 832, 976, 994], "q = (1, 0, 1/2)": [63, 67, 81, 115, 136, 150, 175, 189, 212, 231, 236, 250, 253, 329, 343, 349, 370, 407, 423, 574, 597, 647, 762, 766, 881, 988, 1037], "q = (1/2, 1/2, 0)": [86, 92, 93, 124, 141, 152, 176, 229, 233, 239, 262, 295, 315, 344, 347, 398, 402, 460, 461, 552, 560, 676, 758, 807, 834, 975, 976], "q = (1/2, 1/2, 1/2)": [86, 90, 96, 118, 153, 156, 176, 213, 222, 248, 285, 291, 305, 350, 360, 385, 396, 455, 458, 551, 561, 678, 759, 805, 836, 972, 979]}, "dispersion_cm-1": {"(ζ, 0, 0)": {"ζ = 0": [0, 0, 0, 104, 135, 165, 190, 197, 210, 232, 253, 273, 278, 317, 336, 344, 354, 410, 443, 574, 597, 639, 765, 805, 830, 983, 1017], "ζ = 1/2*": [30, 47, 54, 97, 150, 158, 178, 198, 213, 224, 244, 277, 282, 317, 330, 335, 370, 416, 437, 574, 597, 638, 766, 795, 836, 992, 1023], "ζ = 1": [48, 87, 102, 108, 119, 152, 169, 203, 203, 228, 245, 265, 288, 318, 328, 331, 377, 422, 431, 574, 596, 636, 766, 788, 839, 1000, 1029]}, "(0, ζ, 0)": {"ζ = 0": [0, 0, 0, 114, 133, 135, 183, 190, 197, 230, 253, 273, 278, 317, 330, 354, 363, 410, 443, 597, 638, 729, 761, 765, 830, 972, 983], "ζ = 1/2*": [86, 94, 94, 127, 137, 154, 172, 229, 234, 240, 258, 308, 310, 342, 343, 393, 408, 458, 463, 547, 565, 678, 757, 804, 836, 974, 977], "ζ = 1": [48, 87, 102, 108, 119, 152, 169, 203, 203, 228, 245, 265, 288, 318, 328, 331, 377, 422, 431, 574, 596, 636, 766, 788, 839, 1000, 1029]}, "(0, 0, ζ)": {"ζ = 0": [0, 0, 0, 104, 135, 153, 190, 197, 197, 239, 253, 273, 278, 317, 333, 344, 354, 411, 443, 574, 597, 654, 765, 820, 830, 983, 984], "ζ = 1/4*": [35, 40, 64, 97, 136, 151, 160, 186, 205, 232, 248, 286, 292, 328, 339, 340, 353, 408, 432, 574, 597, 659, 766, 821, 831, 978, 991], "ζ = 1/2": [57, 64, 85, 92, 131, 138, 159, 181, 182, 239, 246, 292, 305, 334, 339, 347, 352, 405, 419, 573, 597, 663, 766, 821, 832, 976, 994]}}, "density_of_states": {"bin_width_cm-1": 100, "percent_of_modes": [9, 19, 17, 16, 8, 6, 5, 5, 6, 6, 1]}, "mean_frequency_cm-1": 401, "mean_frequency_by_element_cm-1": {"Zn": 134, "Cr": 402, "O": 445}, "debye_temperature_of_the_mean_frequency_K": 769, "widest_gap_cm-1": 80, "branch_groups": [{"branches": 19, "range_cm-1": [0, 466], "kinetic_energy_percent": {"O": 60, "Cr": 24, "Zn": 16}}, {"branches": 6, "range_cm-1": [543, 881], "kinetic_energy_percent": {"O": 84, "Cr": 15}}, {"branches": 2, "range_cm-1": [961, 1037], "kinetic_energy_percent": {"O": 74, "Cr": 26}}], "zero_point_energy_meV_per_atom": 74.5, "vibrational_free_energy_meV_per_atom": {"50 K": 74, "100 K": 73, "200 K": 63, "298 K": 47, "600 K": -38, "1000 K": -205}, "vibrational_entropy_J_per_K_mol_atoms": {"50 K": 1.5, "100 K": 5.1, "200 K": 12.9, "298 K": 19.4, "600 K": 33.8, "1000 K": 45.7}, "isochoric_heat_capacity_J_per_K_mol_atoms": {"50 K": 3.1, "100 K": 7.9, "200 K": 14.4, "298 K": 18.1, "600 K": 22.5, "1000 K": 24.0}, "isochoric_specific_heat_at_298_K_J_per_g_K": 0.613, "mean_on_site_force_constant_N_per_m": {"Zn": 89, "Cr": 710, "O": 257}, "rms_displacement_along_one_axis_at_298_K_Å": null, "rms_displacement_along_one_axis_at_0_K_Å": null, "rms_displacement_by_axis_at_298_K_Å": null}, "ground_state": {"method": "r²SCAN+U", "program": "dft", "energy_above_hull_meV_per_atom": 122, "magnetic_order": "antiferromagnetic"}, "notes_on_the_results": {"notes": ["No mode is imaginary at the wavevectors that were calculated. Between them the interpolation dips to 10i cm⁻¹ in a few modes, which is probably its own error.", "The zone's boundary is listed only where a wave doubles the cell. The softest mode there has 57% of its kinetic energy on Cr and 43% on O, and moves the atoms mostly along b.", "The displacements are unsettled and may be far off, and the sums at 50 to 200 K are less sure than the rest, since they rest on the longest waves, which the interpolation makes too soft.", "The forces are those of its calculated antiferromagnetic order at 0 K.", "The remaining notes are on the crystal's structure and ground state.", "In our tests on oxides of tetravalent or pentavalent Cr, so narrow a gap in r²SCAN with a U was typically a quarter of HSE06's. So it may be several times too narrow, though the only one that we could set against measurement was too wide."]}, "run_times": {"this_property": ["r²SCAN+U single point, 81 runs (spin-polarised): from 40 s (18 atoms, 280 k-points) to 8.6 min (36 atoms, 140 k-points) on 16 vCPUs, summing to 3.4 h.", "PBEsol+U single point, 4 runs (18 atoms, spin-polarised): from 7 s (24 k-points, light settings) to 13 s (54 k-points) on 4 vCPUs (Intel Xeon), summing to 42 s.", "PBEsol+U single point (18 atoms, 192 k-points, spin-polarised): 26 s on 16 vCPUs (Intel Xeon).", "PBEsol+U search for the lowest filling of the orbitals, 2 runs (18 atoms, 15 k-points, spin-polarised, light settings): 6 to 7 s each on 4 vCPUs (Intel Xeon).", "PBEsol+U relaxation (18 atoms, 90 k-points, spin-polarised, 9 steps): 21 s on 16 vCPUs (Intel Xeon).", "PBEsol+U single point with band energies, 2 runs (18 atoms, 192 k-points, spin-polarised): 19 s (bands at 39 k-points) and 31 s (bands at 169 k-points) on 16 vCPUs (Intel Xeon).", "PBEsol+U DFPT permittivity and Born charges with their ground state (18 atoms, 120 k-points, further k-points of its own for the field's response, spin-polarised): 60 s on 16 vCPUs (Intel Xeon).", "phonopy, phonon spectrum and thermal properties from given force constants (9 atoms): 4 s on 4 vCPUs (AMD EPYC).", "phonopy, phonon density of states from given force constants (9 atoms): 3 s on 4 vCPUs (AMD EPYC).", "phonopy, phonon dispersion from given force constants (9 atoms): 2 s on 4 vCPUs (AMD EPYC).", "Together these used 55 vCPU-hours."]}}